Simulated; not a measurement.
{"formula": "TiRh4Ir", "space_group": "Cmmm", "property": "Bader charges", "method": {"name": "r²SCAN, with Bader's analysis of the density", "program": "our DFT code", "known_error": "In our tests on over 100 crystals, our DFT code's and VASP's mean charges of an element differed by 0.01 e in the median, and by about 0.3 e at most, in perchlorates, where our DFT code's match a calculation with all the electrons."}, "notes": ["A Bader charge is not an oxidation state: in a salt it's usually smaller, and in an alloy it also counts how the atoms share the space.", "Our own script averages the atoms' charges, and gives any maximum of the density on a bond between two like atoms of a non-metal or metalloid to those atoms.", "Electrons between the atoms, as in an electride, count as an atom's unless the density has a maximum there.", "The values leave out spin–orbit coupling."], "structure": {"cell": {"a": 3.814, "b": 11.508, "c": 3.819}, "sites": [["Ti", "2a", 0, 0, 0], ["Rh", "4i", 0, 0.3359, 0], ["Rh", "4j", 0, 0.166, 0.5], ["Ir", "2c", 0.5, 0, 0.5]], "relaxed_in": "r²SCAN", "starting_structure": "a calculated one from the Alexandria database"}, "values": {"mean_charges_e": {"Ti": 1.59, "Rh": -0.24, "Ir": -0.64}, "mean_basin_volumes_Å3": {"Ti": 8.5, "Rh": 14.6, "Ir": 16.9}}, "ground_state": {"method": "r²SCAN", "program": "our DFT code", "energy_above_hull_meV_per_atom": 19, "magnetic_order": "none"}, "run_times": {"this_property": ["Our DFT code, r²SCAN single point with Bader charges (6 atoms, 972 k-points): 22 s on 4 vCPUs (AMD EPYC)."]}}